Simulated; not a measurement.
{"property": "capture of carriers at a defect's level", "host": "monoclinic HfO₂", "formula": "HfO2", "space_group": "P2_1/c", "defect": "Ba on a site of Hf next to N on a site of O", "symbol": "Ba_Hf–N_O", "level": "(-1/-2)", "lies_on": "site 2 of O's 2 kinds (3 Hf at a mean 2.08 Å in the crystal)", "series": ["Capture at the levels of Ba_Hf–N_O in monoclinic HfO₂", "Capture at the (-1/-2) level of Ba_Hf in monoclinic HfO₂, alone and with a neighbouring defect", "Capture at the (-1/-2) level of N_O in monoclinic HfO₂, alone and with a neighbouring defect"], "method": "Every value is calculated by DFT, and not measured, in our plane-wave PAW DFT code. Each is under its method's name: the screened hybrid HSE06; DD-r²SCAN, which is r²SCAN with a share of 1/ε∞ = 0.22 of unscreened exact exchange; the middle-range hybrid HISS; or plain r²SCAN, whose gap is too narrow. The cell has 144 sites, on r²SCAN's lattice, with one mean-value k-point and smooth cutoffs centred on 510 eV (HSE06 and HISS) and 540 eV (DD-r²SCAN and r²SCAN). Each charge's start came from a search of many sites, shapes and spins in r²SCAN and HSE06, on an earlier build. HSE06 relaxed those starts. To find two states that a downhill path joins, one charge's structure is then given the other charge and relaxed. Each method relaxed both states at those spins, and followed each along the line through the minima, with closed shells kept unpolarised. Lower electronic states were searched for at both minima's structures, and not at the other points. The points take a looser SCF tolerance than the default, which moved a test's energy by under 0.2 meV. Where the carrier leaves its orbital on the defect, the difference of the two curves is extended as a straight line. Levels have Kumagai and Oba's correction (Phys. Rev. B 89, 195205), and count from that method's own band edges. The ions beyond the cell are added, as a second vibration that a point charge displaces, to the relaxation energies, Huang–Rhys factors, light, barriers and cross-sections. Cross-sections follow Alkauskas, Yan and Van de Walle (Phys. Rev. B 90, 075202), on each method's anharmonic curves. All take HSE06's electron–phonon coupling with the bands within 26 meV of the edge, uncorrected for the cell's charge, and a point charge's Sommerfeld factor at HSE06's harmonic mean mass. That analysis is by our own code. There is no spin–orbit coupling, dispersion term, vibrational entropy or narrowing of the gap by vibrations.", "lab_check": {"result": "This kind missed most of the marks that were set before it was compared with measurements. Only its levels passed. The figures are HSE06's, mostly for Si, Ge and GaN, and no gate oxide or silicon nitride was checked.", "levels": "Passed in HSE06 and DD-r²SCAN, and missed in the other two. 55 of 57 were found, and missed by 0.13 eV on average (10% of the gap), and by up to 0.67. DD-r²SCAN's missed by 0.13, HISS's by 0.18 and r²SCAN's by 0.28. Differences within a host missed by 0.14 eV, which is 90% of their mean size, though those over 0.2 eV had the right sign in 93% of pairs. The only three in oxides (Ga₂O₃ and ZnO) were all about 0.4 eV too shallow (34 to 71% of their depth). HSE06's gaps of GaN and AlN are 8% too narrow, and the other hybrids' 5 to 16% too wide. Oxides' gaps may be further off.", "relaxation_energies": "Missed. 20 were too large by 0.17 eV on average (53% of the measured mean), as an offset and not a factor, and the other hybrids' were larger still. In GaN about 0.07 eV of that comes from how the measured ones are defined. Changes within a host were good to 28%, and those over 0.1 eV had the right sign in 96% of pairs. Ten phonon energies were 37% too low, largely as they leave out the ions beyond the cell.", "light": "Missed. All 16 energies were too low, by 0.45 eV on average (17%; DD-r²SCAN's missed by 12% and HISS's by 11%) and by up to 1.3 in ZnO, though changes over 0.2 eV within a host all had the right sign. Ten widths in GaN were within 11% on average, but their order was unreliable.", "cross_sections": "Missed badly. 30 of 44 got a value. The 16 that release under three times their relaxation energy were off by a median factor of 10, and by up to 10⁵. The other 14 were off by a median factor of about 6,000, and by up to 10¹⁰ or more, nearly all too low, as were all 7 at attractive centres.", "barriers": "Missed. The cross-sections' own had a value for only 11, which missed by 0.02 eV on average, or as much as their size. Of the 16 classical barriers on the curves, 8 were under 0.1 eV, and the rest were 0.12 to 2.3 eV. So a high barrier or a small cross-section here doesn't show that the real capture is slow."}, "known_error": "A random sample, of 69 levels of 25 defects, was repeated in HSE06 in a cell about twice as large, at one k-point. In gaps over 2 eV the levels moved by 0.3% of the gap on average, the relaxation energies by 1.5% of their mean and the barriers by 5% of theirs. In narrower gaps those were 1.3%, 7% and 27%, the last mostly in a few cases. Cross-sections typically moved under twofold, but at worst by over 10⁵ (in Ge). By the later, fuller set of those repeats, about one in nine distances between the minima, and one in seven Huang–Rhys factors, moved by 10% or more. Searching 26 crossings in all coordinates changed their barriers by about 20% of their mean, and lowered 5 by over 0.1 eV. In a small cell, VASP's HSE06 repeated 172 sums of the two relaxation energies to 0.3% of their mean in the wider gaps, and to 0.5% in the narrower. In one more it ended in another electronic state, and was 55% higher. A barrier that rests on an extended curve is rough. Searching 61 defects again, with three times the random moves, found a lower state at 7 of their 183 stable charges (4%).", "definitions": "Q is the mass-weighted distance along the straight line from the higher charge's minimum (x = 0) to the lower's (x = 1). A charge's relaxation energy is its energy at the other's structure above its own minimum. Its phonon energy is from the cell's curvature along Q about that minimum, and its Huang–Rhys factor counts the phonons in its relaxation. A barrier on the curves is the least classical energy at which the two states meet, with the carrier at its band's edge. Tunnelling or a crossing off the line can make a real activation energy far lower, and a repulsive centre's field adds to it. Marcus's is (released − λ)²/4λ, for the mean relaxation energy λ, where the two are within twofold. A capture is inverted if it releases more than the final charge's relaxation energy. Light's energies are vertical ones, between the level and that band's edge. They're given where they lie in the gap and both charges keep the carrier on the defect, and don't show that it glows. A width is at half height, for a Gaussian. It takes one vibration along the line for all those in the cell, and so is narrower than they would give wherever soft and stiff ones both take part. A cross-section is for direct capture by many phonons alone, into one final structure, and is the coefficient over √(3kT/m), with the density-of-states mass. It leaves out capture through excited or hydrogen-like states, other vibrations, Auger capture and light, so a real one can be far larger. The carrier is taken to be in its band, though many oxides trap holes by themselves. A host's atom between the sites, with an empty site beside it, has sometimes just swung aside by about 1 Å, with its bonds whole. A small v is a vacancy.", "notes_with_values_in_HSE06_unless_they_name_another_method": ["In this host HSE06 traps a hole with no defect, about 0.11 eV from its band's edge. So a defect binds one only by as much as its level is deeper than that.", "Some of these results are doubtful; see the notes after them."], "band_gap_eV": {"HSE06": 5.72, "DD-r²SCAN": 6.58, "HISS": 6.58, "r²SCAN": 4.59}, "level_above_valence_band_eV": {"HSE06": 3.53, "DD-r²SCAN": 3.86, "HISS": 4.11, "r²SCAN": 2.61}, "distance_between_the_minima_u½Å": {"HSE06": 6.24, "DD-r²SCAN": 6.25, "HISS": 6.39, "r²SCAN": 6.24}, "longest_move_of_an_atom_Å": {"HSE06": 0.63, "DD-r²SCAN": 0.63, "HISS": 0.65, "r²SCAN": 0.62}, "part_of_each_relaxation_energy_from_ions_beyond_the_cell_eV": 0.28, "states": [{"charge": -1, "net_spin_μB": 0, "structure_in_HSE06": "One Ba lies 0.60 Å from a 7-fold site of Hf, with 8 O at 2.35 to 3.34 Å and 1 N at 2.68 Å. One N lies between the sites, with 1 O at 1.48 Å, 3 Hf at 2.06 to 2.50 Å and 1 Ba at 2.68 Å. A 3-fold site of O is empty, 1.50 Å from the Ba and 1.24 Å from the N. Those two atoms are 2.68 Å apart.", "relaxation_energy_eV": {"HSE06": 2.52, "DD-r²SCAN": 2.61, "HISS": 2.79, "r²SCAN": 2.16}, "phonon_energy_meV": {"HSE06": 34, "DD-r²SCAN": 34, "HISS": 36, "r²SCAN": 31}, "Huang_Rhys_factor": {"HSE06": 70.0, "DD-r²SCAN": 71.0, "HISS": 72.0, "r²SCAN": 64.0}}, {"charge": -2, "net_spin_μB": 1, "structure_in_HSE06": "One Ba lies 0.33 Å from a 7-fold site of Hf, with 6 O at 2.37 to 2.65 Å and 1 N at 2.38 Å. One N lies 0.79 Å from a 3-fold site of O, with 3 Hf at 2.02 to 2.66 Å, 2 O at 2.15 to 2.56 Å and 1 Ba at 2.38 Å. Those two atoms are 2.38 Å apart.", "relaxation_is_a_rough_one_from_an_extended_curve_in": "HSE06, DD-r²SCAN, HISS and r²SCAN", "relaxation_energy_eV": {"HSE06": 3.15, "DD-r²SCAN": 3.39, "HISS": 3.59, "r²SCAN": 2.9}, "phonon_energy_meV": {"HSE06": 25, "DD-r²SCAN": 25, "HISS": 26, "r²SCAN": 24}, "Huang_Rhys_factor": {"HSE06": 120.0, "DD-r²SCAN": 130.0, "HISS": 130.0, "r²SCAN": 110.0}}], "electron_capture": {"reaction": "Ba_Hf–N_O(-1) + e⁻ → Ba_Hf–N_O(-2)", "centre": "repulsive", "energy_released_eV": {"HSE06": 2.19, "DD-r²SCAN": 2.72, "HISS": 2.46, "r²SCAN": 1.97}, "barrier_rests_on_an_extended_curve_in": "DD-r²SCAN", "barrier_on_the_curves_eV": {"DD-r²SCAN": 0.05}, "Marcus's_barrier_eV": {"HSE06": 0.04, "DD-r²SCAN": 0.01, "HISS": 0.04, "r²SCAN": 0.03}, "absorbed_light_that_frees_the_carrier_eV": {"HSE06": 4.71, "DD-r²SCAN": 5.33, "HISS": 5.25, "r²SCAN": 4.14}, "direct_multiphonon_cross_section_at_300_K_cm²": {"HSE06": 3.5e-18, "DD-r²SCAN": 4.8e-17, "HISS": 1.5e-18, "r²SCAN": 3.7e-18}, "its_range_among_the_hybrids_in_decades": 1.5, "in_HSE06": {"coupling_eV_per_u½Å": 0.021, "coupling_taken_at": "Ba_Hf–N_O(-2)", "Sommerfeld_factor_at_300_K": 0.009, "coefficient_at_300_K_cm³_per_s": 3.3e-11, "cross_section_cm²": {"150 K": 9.9e-20, "450 K": 1.9e-17}, "its_activation_energy_near_300_K_eV": 0.12}}, "hole_capture": {"reaction": "Ba_Hf–N_O(-2) + h⁺ → Ba_Hf–N_O(-1)", "centre": "attractive", "energy_released_eV": {"HSE06": 3.53, "DD-r²SCAN": 3.86, "HISS": 4.11, "r²SCAN": 2.61}, "barrier_on_the_curves_eV": {"HSE06": "not found, as the level stops moving", "DD-r²SCAN": "not found, as the level stops moving", "HISS": "not found, as the level stops moving", "r²SCAN": 0.08}, "Marcus's_barrier_eV": {"HSE06": 0.04, "DD-r²SCAN": 0.06, "HISS": 0.07, "r²SCAN": 0.0}, "emitted_light_eV": {"HSE06": 1.01, "DD-r²SCAN": 1.25, "HISS": 1.32, "r²SCAN": 0.45}, "its_width_at_0_K_eV": {"HSE06": 0.47, "DD-r²SCAN": 0.48, "HISS": 0.48}, "doubts_on_the_cross_section": "The coupling along the line is very weak, as it is where symmetry forbids it, so other vibrations, or a band just past the edge, may carry the capture. In r²SCAN the curves cross close to the minimum at which the coupling was taken, where a coupling that is linear in the move vanishes, so the cross-section may be off tenfold or more, mostly by being too small. An attractive centre often captures much faster through its hydrogen-like states.", "direct_multiphonon_cross_section_at_300_K_cm²": {"r²SCAN": 2.9e-17}, "in_HSE06": {"coupling_eV_per_u½Å": 0.0022, "coupling_taken_at": "Ba_Hf–N_O(-2)", "Sommerfeld_factor_at_300_K": 30.0}}, "agreement_between_methods": {"the_level_lies": {"in the gap's upper half": "HSE06, DD-r²SCAN, HISS and r²SCAN"}, "the_electron's_capture_is": {"not inverted": "HSE06, DD-r²SCAN, HISS and r²SCAN"}, "the_hole's_capture_is": {"inverted": "HSE06, DD-r²SCAN, HISS and r²SCAN"}, "range_of_λ_among_the_hybrids_as_percent_of_its_mean": 12}, "atoms_in_HSE06": {"orbital_that_takes_the_carrier": "By Löwdin's projections at x = 0.5 and one k-point, which can make like atoms differ, it has 48% on N1 (mostly p) and 29% on O1 (mostly p), and 1% on the half of the atoms that is furthest from the defect.", "bonds_and_near_distances_that_change_most_Å_from_-1_to_-2": ["O1–N1 1.481 → 2.149", "O7–Ba1 3.031 → 3.420", "O1–Hf1 2.783 → 2.467", "Ba1–N1 2.679 → 2.383", "O11–Ba1 2.854 → 2.649", "O10–Ba1 3.345 → 3.513"], "columns": "atom | place at x = 0, in Å from the defect's middle | move to x = 1, in Å | moments at x = 0 and 1, in μB | Bader charges likewise", "nearest_atoms": ["Ba1 | 1.22 0.54 0.36 | 0.26 0.11 -0.03 | 0.00 0.09 | 1.56 1.54", "N1 | -1.21 -0.34 -0.34 | 0.43 0.33 0.32 | 0.00 0.62 | -1.02 -1.33", "O1 | -2.45 -0.53 -1.11 | -0.08 -0.17 0.07 | 0.00 0.18 | -0.98 -1.31", "Hf1 | -1.22 -1.98 0.92 | -0.04 0.16 -0.17 | 0.00 0.03 | 2.69 2.69", "Hf2 | -0.76 0.51 -2.20 | -0.05 -0.03 0.15 | 0.00 0.02 | 2.67 2.68", "O2 | 0.53 2.71 0.96 | 0.01 0.03 0.01 | 0.00 0.00 | -1.34 -1.33", "O3 | 2.55 -0.79 1.86 | 0.01 -0.03 0.03 | 0.00 0.00 | -1.38 -1.39", "Hf3 | -3.30 0.89 0.25 | 0.02 -0.05 -0.04 | 0.00 0.01 | 2.75 2.77", "O4 | 0.90 1.51 -1.95 | -0.02 0.01 0.00 | 0.00 0.00 | -1.34 -1.34", "O5 | 2.93 -0.83 -1.00 | 0.06 -0.03 -0.03 | 0.00 0.00 | -1.39 -1.39", "O6 | -1.85 2.13 -0.81 | -0.06 0.02 -0.01 | 0.00 0.00 | -1.40 -1.40", "O7 | -0.33 -0.96 2.49 | -0.10 -0.12 0.09 | 0.00 0.01 | -1.39 -1.37", "O8 | -2.80 -0.67 1.75 | -0.02 0.02 -0.03 | 0.00 0.00 | -1.42 -1.41", "O9 | 2.88 1.98 1.99 | 0.04 0.03 0.03 | 0.00 0.00 | -1.39 -1.40", "O10 | 0.63 -2.70 0.93 | -0.05 0.01 -0.02 | 0.00 0.00 | -1.38 -1.38", "O11 | 3.34 2.04 -0.84 | 0.04 0.03 -0.02 | 0.00 0.01 | -1.39 -1.40", "Hf4 | -3.00 -2.21 -2.40 | -0.02 0.03 0.02 | 0.00 0.02 | 2.76 2.75"]}, "curves_in_HSE06": {"columns": "x | Q in u½Å | the cell's energy in eV above its own minimum, of Ba_Hf–N_O(-1) | of Ba_Hf–N_O(-2). Brackets mark a point that the curve leaves out, as one charge's electrons are changing their state there or before it, and a dash one that wasn't obtained.", "points": ["-0.55 | -3.45 | 2.640 | (5.147)", "-0.43 | -2.69 | 1.439 | (3.949)", "-0.30 | -1.90 | 0.637 | (3.148)", "-0.18 | -1.15 | 0.208 | (2.718)", "0.00 | 0.00 | 0.000 | (2.476)", "0.17 | 1.04 | 0.124 | 2.108", "0.33 | 2.08 | 0.427 | 1.397", "0.50 | 3.12 | 0.835 | 0.772", "0.67 | 4.16 | 1.294 | 0.334", "0.83 | 5.20 | 1.770 | 0.082", "1.00 | 6.24 | 2.241 | 0.000", "1.22 | 7.60 | 2.838 | 0.135", "1.46 | 9.11 | 3.521 | 0.599", "1.70 | 10.63 | (4.337) | 1.403", "1.95 | 12.20 | (5.447) | 2.616"]}, "host_crystal": {"primitive_cell_Å": ["5.1136 0.0000 -0.0068", "0.0000 5.1816 0.0000", "-0.8647 0.0000 5.2237"], "supercell_matrix": [[-1, 2, -1], [1, 2, 1], [2, -1, -1]], "nearest_image_Å": 12.4, "means_over_directions_in_r²SCAN": {"optical_permittivity": 4.55, "static_permittivity": 17.6, "mean_longitudinal_optical_phonon_meV": 83}, "masses_of_one_band_and_valley_in_HSE06": {"electron": {"density_of_states": 1.6, "harmonic_mean": 1.3}, "hole": {"density_of_states": 3.1, "harmonic_mean": 2.7}}}, "notes_on_the_results": {"notes_with_values_in_HSE06_unless_they_name_another_method": ["In Ba_Hf–N_O(-1), N has left its site.", "At the other charge's structure Ba_Hf–N_O(-1) has a lower electronic state than the one whose values are given: by 0.06 eV in HSE06 (net spin 0 μB), 0.18 eV in DD-r²SCAN (net spin 0 μB), 0.15 eV in HISS (net spin 0 μB) and 0.06 eV in r²SCAN (net spin 0 μB).", "Ba_Hf–N_O(-2) is never the lowest charge (a negative U), by at least 0.34 eV: -1 and -3 are equal at 3.17 eV from the valence band's edge, though their lowest states and its own aren't all on one kind of site.", "In HSE06, DD-r²SCAN and HISS the level stops moving along the line before it reaches the valence band. An excited state, which an extended curve may follow, or other motions could still take it there, so this doesn't show that holes are captured slowly.", "In HSE06, DD-r²SCAN, HISS and r²SCAN an atom moves by over 0.6 Å, so one straight vibration describes the change only roughly."]}, "run_times": ["HSE06 relaxation and search for lower electronic states in our DFT code, 3 runs (144 atoms): 36 to 46 s each on one H100.", "HSE06 in our DFT code: both charges' relaxations, the points of both curves, and the searches for lower electronic states (144 atoms): 379 s on one H100.", "HSE06 relaxation of the perfect supercell, and band edges in the primitive cell, in our DFT code (144 atoms): 19 s on one H200.", "HSE06 electron–phonon couplings with the band edges in our DFT code (144 atoms): 112 s on one H100.", "DD-r²SCAN in our DFT code: both charges' relaxations, the points of both curves, and the searches for lower electronic states (144 atoms): 381 s on one H100.", "DD-r²SCAN relaxation of the perfect supercell, and band edges in the primitive cell, in our DFT code (144 atoms): 17 s on one H200.", "HISS in our DFT code: both charges' relaxations, the points of both curves, and the searches for lower electronic states (144 atoms): 431 s on one H100.", "HISS relaxation of the perfect supercell, and band edges in the primitive cell, in our DFT code (144 atoms): 49 s on one H200.", "r²SCAN in our DFT code: both charges' relaxations, the points of both curves, and the searches for lower electronic states (144 atoms): 1,764 s on 32 vCPUs (AMD EPYC 9755).", "r²SCAN relaxation of the perfect supercell, and band edges in the primitive cell, in our DFT code (144 atoms): 20 s on 32 vCPUs (AMD EPYC)."]}